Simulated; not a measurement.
{"formula": "Ti2O3", "space_group": "Pnma", "property": "infrared spectrum", "method": {"name": "r²SCAN+U (U = 1.4 eV on Ti), from the harmonic vibrations at Γ and the Born charges, with those charges from Berry phases, and with the electronic permittivity in HSE06", "program": "dft", "known_error": "In our tests of r²SCAN on 200 measured infrared and Raman lines of 41 crystals, half of the frequencies were within 1.6% and nine in ten within 7%, soft ones worst, but no intensity was compared with a measurement; none of those tests was on a magnet."}, "notes": ["In our tests HSE06's electronic permittivity was 5% below the measured one in MnO, and 7 to 25% below PBEsol+U's in four oxides.", "By symmetry, the optical modes are 10Ag + 5B1g + 10B2g + 5B3g, seen in Raman spectra alone; 9B1u + 4B2u + 9B3u, seen in infrared spectra alone; and 5Au, seen in neither.", "The magnetic order has less symmetry than the atoms, and the modes are averaged over its domains, so any splitting that it causes is left out.", "The lines are at their harmonic, transverse frequencies. Stability away from Γ wasn't calculated. Intensities are areas, averaged over directions and for a mole of the formula as it's written. A relative one has the largest as 100, and is null where symmetry forbids the line. Brackets give the direction of the field that is absorbed. Only the main shares of the kinetic energy are given. A line with no motion named may still stretch bonds.", "The remaining notes are on the crystal's structure and ground state.", "A real form can lie above another if it is made at high pressure or temperature. DFT can also misrank two forms, as r²SCAN puts rutile above anatase, and hcp Co above bcc.", "r²SCAN+U can choose the wrong magnetic order, or give one to a crystal that really has none.", "A U can give moments to a compound with one d electron that really has none, as it does the metal SrVO₃, and VO₂, whose ions really pair."], "structure": {"cell": {"a": 7.846, "b": 2.881, "c": 8.173}, "sites": [["Ti", "4c", 0.0249, 0.25, 0.1841], ["Ti", "4c", 0.1926, 0.25, 0.5173], ["O", "4c", 0.1213, 0.25, 0.9471], ["O", "4c", 0.29, 0.25, 0.1893], ["O", "4c", 0.4436, 0.25, 0.8749]], "relaxed_in": "r²SCAN+U (U = 1.4 eV on Ti)", "starting_structure": "a calculated one from the Materials Project"}, "values": {"infrared_active_lines": 22, "strongest_line_cm-1": 428, "its_intensity_km_per_mol": 1589, "total_intensity_km_per_mol": 5074, "highest_polar_longitudinal_frequency_cm-1": 694, "lines": [{"frequency_cm-1": 170, "symmetry": "B2g", "relative_intensity": null, "raman_active": true, "kinetic_energy": "Ti 87%"}, {"frequency_cm-1": 171, "symmetry": "B3u (∥ a)", "relative_intensity": 1, "raman_active": false, "kinetic_energy": "Ti 77%, O 23%"}, {"frequency_cm-1": 172, "symmetry": "Au", "relative_intensity": null, "raman_active": false, "kinetic_energy": "Ti 76%, O 24%"}, {"frequency_cm-1": 183, "symmetry": "Au", "relative_intensity": null, "raman_active": false, "kinetic_energy": "Ti 79%, O 21%"}, {"frequency_cm-1": 184, "symmetry": "B1u (∥ c)", "relative_intensity": 0, "raman_active": false, "kinetic_energy": "Ti 78%, O 22%"}, {"frequency_cm-1": 199, "symmetry": "B1g", "relative_intensity": null, "raman_active": true, "kinetic_energy": "Ti 86%"}, {"frequency_cm-1": 203, "symmetry": "B3g", "relative_intensity": null, "raman_active": true, "kinetic_energy": "Ti 83%, O 17%"}, {"frequency_cm-1": 206, "symmetry": "Ag", "relative_intensity": null, "raman_active": true, "kinetic_energy": "Ti 74%, O 26%"}, {"frequency_cm-1": 219, "symmetry": "Ag", "relative_intensity": null, "raman_active": true, "kinetic_energy": "Ti 79%, O 21%"}, {"frequency_cm-1": 224, "symmetry": "B3g", "relative_intensity": null, "raman_active": true, "kinetic_energy": "Ti 94%"}, {"frequency_cm-1": 227, "symmetry": "B1g", "relative_intensity": null, "raman_active": true, "kinetic_energy": "Ti 92%"}, {"frequency_cm-1": 239, "symmetry": "B2u (∥ b)", "relative_intensity": 0, "raman_active": false, "kinetic_energy": "Ti 96%"}, {"frequency_cm-1": 251, "symmetry": "Ag", "relative_intensity": null, "raman_active": true, "kinetic_energy": "Ti 92%"}, {"frequency_cm-1": 282, "symmetry": "B3u (∥ a)", "relative_intensity": 0, "raman_active": false, "kinetic_energy": "Ti 78%, O 22%"}, {"frequency_cm-1": 303, "symmetry": "B3u (∥ a)", "relative_intensity": 6, "raman_active": false, "kinetic_energy": "Ti 87%"}, {"frequency_cm-1": 311, "symmetry": "B2g", "relative_intensity": null, "raman_active": true, "kinetic_energy": "Ti 93%"}, {"frequency_cm-1": 313, "symmetry": "B1u (∥ c)", "relative_intensity": 3, "raman_active": false, "kinetic_energy": "Ti 82%, O 18%"}, {"frequency_cm-1": 335, "symmetry": "B2g", "relative_intensity": null, "raman_active": true, "kinetic_energy": "Ti 85%"}, {"frequency_cm-1": 340, "symmetry": "B1u (∥ c)", "relative_intensity": 2, "raman_active": false, "kinetic_energy": "Ti 58%, O 42%"}, {"frequency_cm-1": 346, "symmetry": "Ag", "relative_intensity": null, "raman_active": true, "kinetic_energy": "O 56%, Ti 44%"}, {"frequency_cm-1": 358, "symmetry": "B2g", "relative_intensity": null, "raman_active": true, "kinetic_energy": "Ti 83%, O 17%"}, {"frequency_cm-1": 362, "symmetry": "Au", "relative_intensity": null, "raman_active": false, "kinetic_energy": "O 80%, Ti 20%", "motion": "stretches Ti–O"}, {"frequency_cm-1": 363, "symmetry": "B2u (∥ b)", "relative_intensity": 2, "raman_active": false, "kinetic_energy": "O 98%", "motion": "stretches Ti–O"}, {"frequency_cm-1": 379, "symmetry": "B3u (∥ a)", "relative_intensity": 3, "raman_active": false, "kinetic_energy": "O 94%"}, {"frequency_cm-1": 383, "symmetry": "B1u (∥ c)", "relative_intensity": 5, "raman_active": false, "kinetic_energy": "O 60%, Ti 40%", "motion": "stretches Ti–O"}, {"frequency_cm-1": 402, "symmetry": "B1g", "relative_intensity": null, "raman_active": true, "kinetic_energy": "O 90%", "motion": "stretches Ti–O"}, {"frequency_cm-1": 406, "symmetry": "B1u (∥ c)", "relative_intensity": 2, "raman_active": false, "kinetic_energy": "O 76%, Ti 24%", "motion": "stretches Ti–O"}, {"frequency_cm-1": 412, "symmetry": "B2g", "relative_intensity": null, "raman_active": true, "kinetic_energy": "O 96%"}, {"frequency_cm-1": 420, "symmetry": "Ag", "relative_intensity": null, "raman_active": true, "kinetic_energy": "O 71%, Ti 29%"}, {"frequency_cm-1": 424, "symmetry": "B3u (∥ a)", "relative_intensity": 79, "raman_active": false, "kinetic_energy": "O 67%, Ti 33%", "motion": "stretches Ti–O"}, {"frequency_cm-1": 425, "symmetry": "Au", "relative_intensity": null, "raman_active": false, "kinetic_energy": "O 91%", "motion": "stretches Ti–O"}, {"frequency_cm-1": 428, "symmetry": "B2u (∥ b)", "relative_intensity": 100, "raman_active": false, "kinetic_energy": "O 68%, Ti 32%", "motion": "stretches Ti–O"}, {"frequency_cm-1": 428, "symmetry": "B1u (∥ c)", "relative_intensity": 61, "raman_active": false, "kinetic_energy": "O 71%, Ti 29%", "motion": "stretches Ti–O"}, {"frequency_cm-1": 434, "symmetry": "B3g", "relative_intensity": null, "raman_active": true, "kinetic_energy": "O 89%"}, {"frequency_cm-1": 434, "symmetry": "B3u (∥ a)", "relative_intensity": 0, "raman_active": false, "kinetic_energy": "O 80%, Ti 20%", "motion": "stretches Ti–O"}, {"frequency_cm-1": 437, "symmetry": "Ag", "relative_intensity": null, "raman_active": true, "kinetic_energy": "Ti 65%, O 35%"}, {"frequency_cm-1": 453, "symmetry": "B3g", "relative_intensity": null, "raman_active": true, "kinetic_energy": "O 99%", "motion": "stretches Ti–O"}, {"frequency_cm-1": 455, "symmetry": "B1g", "relative_intensity": null, "raman_active": true, "kinetic_energy": "O 98%", "motion": "stretches Ti–O"}, {"frequency_cm-1": 460, "symmetry": "Au", "relative_intensity": null, "raman_active": false, "kinetic_energy": "O 84%, Ti 16%", "motion": "stretches Ti–O"}, {"frequency_cm-1": 463, "symmetry": "B2u (∥ b)", "relative_intensity": 4, "raman_active": false, "kinetic_energy": "O 97%"}, {"frequency_cm-1": 465, "symmetry": "B2g", "relative_intensity": null, "raman_active": true, "kinetic_energy": "O 95%"}, {"frequency_cm-1": 476, "symmetry": "B3g", "relative_intensity": null, "raman_active": true, "kinetic_energy": "O 90%", "motion": "stretches Ti–O"}, {"frequency_cm-1": 491, "symmetry": "Ag", "relative_intensity": null, "raman_active": true, "kinetic_energy": "O 91%", "motion": "stretches Ti–O"}, {"frequency_cm-1": 500, "symmetry": "B1g", "relative_intensity": null, "raman_active": true, "kinetic_energy": "O 91%", "motion": "stretches Ti–O"}, {"frequency_cm-1": 507, "symmetry": "B2g", "relative_intensity": null, "raman_active": true, "kinetic_energy": "O 88%"}, {"frequency_cm-1": 517, "symmetry": "B1u (∥ c)", "relative_intensity": 15, "raman_active": false, "kinetic_energy": "O 97%"}, {"frequency_cm-1": 520, "symmetry": "Ag", "relative_intensity": null, "raman_active": true, "kinetic_energy": "O 96%"}, {"frequency_cm-1": 534, "symmetry": "B2g", "relative_intensity": null, "raman_active": true, "kinetic_energy": "O 84%, Ti 16%", "motion": "stretches Ti–O"}, {"frequency_cm-1": 569, "symmetry": "B3u (∥ a)", "relative_intensity": 1, "raman_active": false, "kinetic_energy": "O 98%", "motion": "stretches Ti–O"}, {"frequency_cm-1": 578, "symmetry": "B2g", "relative_intensity": null, "raman_active": true, "kinetic_energy": "O 94%"}, {"frequency_cm-1": 586, "symmetry": "Ag", "relative_intensity": null, "raman_active": true, "kinetic_energy": "O 98%"}, {"frequency_cm-1": 586, "symmetry": "B1u (∥ c)", "relative_intensity": 9, "raman_active": false, "kinetic_energy": "O 83%, Ti 17%", "motion": "stretches Ti–O"}, {"frequency_cm-1": 613, "symmetry": "B3u (∥ a)", "relative_intensity": 23, "raman_active": false, "kinetic_energy": "O 72%, Ti 28%", "motion": "stretches Ti–O"}, {"frequency_cm-1": 627, "symmetry": "B3u (∥ a)", "relative_intensity": 0, "raman_active": false, "kinetic_energy": "O 97%", "motion": "stretches Ti–O"}, {"frequency_cm-1": 646, "symmetry": "Ag", "relative_intensity": null, "raman_active": true, "kinetic_energy": "O 99%", "motion": "stretches Ti–O"}, {"frequency_cm-1": 680, "symmetry": "B2g", "relative_intensity": null, "raman_active": true, "kinetic_energy": "O 91%", "motion": "stretches Ti–O"}, {"frequency_cm-1": 687, "symmetry": "B1u (∥ c)", "relative_intensity": 1, "raman_active": false, "kinetic_energy": "O 99%", "motion": "stretches Ti–O"}]}, "ground_state": {"method": "r²SCAN+U", "program": "dft", "energy_above_hull_meV_per_atom": 63, "magnetic_order": "antiferromagnetic"}, "notes_on_the_results": {"notes": ["The Born charges, as means over directions and each element's atoms, are 3.55 for Ti and −2.37 for O.", "The remaining notes are on the crystal's structure and ground state.", "The crystal lies 63 meV per atom above another structure of this formula, one from OQMD in space group Immm."]}, "run_times": {"this_property": ["r²SCAN+U finite-difference Γ-point phonons with their ground state (40 atoms, 72 k-points, spin-polarised): 86 min on 16 vCPUs (AMD EPYC).", "r²SCAN+U single point with Berry-phase polarisation, 31 runs (40 atoms, 175 k-points, spin-polarised): 4.4 to 12 min each on 32 vCPUs (AMD EPYC), summing to 4.1 h.", "HSE06 single point (40 atoms, 24 k-points, spin-polarised): 21 min on 16 vCPUs (AMD EPYC).", "HSE06 DFPT permittivity and Born charges with their ground state (40 atoms, 24 k-points, spin-polarised): 2.2 h on 32 vCPUs (AMD EPYC).", "Together these used 231 vCPU-hours."]}}